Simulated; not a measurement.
{"formula": "Zr6CI14", "space_group": "Cmce", "property": "orbital make-up of the electronic states", "method": {"name": "r²SCAN+rVV10, with Löwdin's projections of the states", "program": "our DFT code", "known_error": "In our tests on 61 crystals, our DFT code and VASP agreed within 0.05 eV on a centre and 1 point on a share nine times in ten, but another choice of orbitals often changes a share by 10 to 60% of itself, and typically moves a centre by 0.1 eV, or by 0.3 for an early metal's d and 0.7 for a metal's p."}, "notes": ["Our DFT code projects the states on free atoms' orbitals, made orthogonal by Löwdin's method, and our own script averages over energy, so counts and shares are approximate.", "A shell's centre is the mean energy of the middle 80% of its filled states, over all its element's atoms, and its marks are the means around their 10% and 90% points. Its count includes its share of the bonds, so a formally empty shell has one too.", "Energies are from the valence-band top, and states are counted down to −17 eV. A shell may have gaps between its marks, so its centre is a mean and needn't be a level. Weight in a distant band can pull a mark far out, and the centre too.", "The shares of the highest filled and the lowest empty state are means over any states that are degenerate with them. Those within 0.3 eV can differ, since a flatter band nearby can outweigh that state.", "The rest of the states lies in shells that aren't named, such as most elements' outer s, or in no orbital, as between the atoms. Most metals' empty p shells aren't projected on, so their neighbours' counts and shares take in part of that weight.", "These states are calculated without spin–orbit coupling, which would split I 5p."], "caution": "The crystal's structure or ground state is in some doubt; see the notes after the results.", "values": {"filled_shells": {"Zr 4d": {"electrons_per_atom": 2.9, "centre_eV": -2.4, "lower_mark_eV": null, "upper_mark_eV": -0.2}, "C 2p": {"electrons_per_atom": 3.3, "centre_eV": -3.1, "lower_mark_eV": -4.4, "upper_mark_eV": -2.6}, "I 5p": {"electrons_per_atom": 5.2, "centre_eV": -2.77, "lower_mark_eV": -4.3, "upper_mark_eV": -1.2}}, "shares_within_0.3_eV_of_the_valence_band_top_percent": {"Zr 4d": 81, "I 5p": 16, "the rest": 3}, "shares_within_0.3_eV_of_the_conduction_band_bottom_percent": {"Zr 4d": 68, "I 5p": 27, "the rest": 5}, "shares_of_the_highest_filled_state_percent": {"Zr 4d": 74, "I 5p": 23, "the rest": 3}, "shares_of_the_lowest_empty_state_percent": {"Zr 4d": 73, "I 5p": 21, "the rest": 6}}, "structure": {"cell": {"a": 15.774, "b": 14.315, "c": 12.886}, "sites": [["Zr", "8f", 0, 0.1336, 0.0966], ["Zr", "16g", 0.1067, 0.0636, 0.8909], ["C", "4a", 0, 0, 0], ["I", "8d", 0.2536, 0, 0], ["I", "8e", 0.25, 0.3475, 0.25], ["I", "8f", 0, 0.1522, 0.7338], ["I", "16g", 0.1248, 0.0909, 0.2498], ["I", "16g", 0.1252, 0.2425, 0.991]], "relaxed_in": "r²SCAN+rVV10", "starting_structure": "a calculated one from the Materials Project"}, "ground_state": {"method": "r²SCAN+rVV10", "program": "our DFT code", "energy_above_hull_meV_per_atom": 0, "magnetic_order": "none"}, "notes_on_the_results": {"notes": ["Part of Zr 4d lies far down, among the s bands, which pull its lower mark down to −7.3 eV, so that isn't given as a value.", "The remaining notes are on the crystal's structure and ground state.", "At its size, the gap in r²SCAN+rVV10 is typically 20 to 40% too narrow, by our tests, and can be under half the real one."]}, "run_times": {"this_property": ["Our DFT code, r²SCAN+rVV10 single point with density of states (42 atoms, 3×3×3 k-mesh, 180-point k-mesh for the density of states): 6.7 min on 16 vCPUs (Intel Xeon)."]}}